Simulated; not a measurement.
{"formula": "Ba8AgGa2", "space_group": "C2/m", "property": "orbital make-up of the electronic states", "method": {"name": "r²SCAN, with Löwdin's projections of the states", "program": "our DFT code", "known_error": "In our tests on 61 crystals, our DFT code and VASP agreed within 0.05 eV on a centre and 1 point on a share nine times in ten, but another choice of orbitals often changes a share by 10 to 60% of itself, and typically moves a centre by 0.1 eV, or by 0.3 for an early metal's d and 0.7 for a metal's p."}, "notes": ["Our DFT code projects the states on free atoms' orbitals, made orthogonal by Löwdin's method, and our own script averages over energy, so counts and shares are approximate.", "The remaining notes are on the crystal's structure and ground state.", "r²SCAN can give a metal moments that are too large, or that the real one lacks, and can choose the wrong order."], "caution": "Some of these results are doubtful; see the notes after them.", "values": {"filled_shells": null, "shares_at_the_fermi_level_percent": null}, "structure": {"cell": {"a": 21.624, "b": 5.703, "c": 8.143, "beta": 102.56}, "sites": [["Ba", "4i", 0.0944, 0, 0.438], ["Ba", "4i", 0.1683, 0, 0.9676], ["Ba", "4i", 0.2875, 0, 0.6743], ["Ba", "4i", 0.4555, 0, 0.1985], ["Ag", "2a", 0, 0, 0], ["Ga", "4i", 0.3075, 0, 0.277]], "relaxed_in": "r²SCAN", "starting_structure": "a calculated one from the Alexandria database"}, "ground_state": {"method": "r²SCAN", "program": "our DFT code", "energy_above_hull_meV_per_atom": 10, "magnetic_order": "ferrimagnetic", "kind_of_order_is_decided_in_this_method": false}, "notes_on_the_results": {"notes": ["A run for this analysis departs from the ground state's: a moment differs by 0.50 μB. So one of the two isn't converged, or they are in different states. For that reason its figures, which follow, don't count as the crystal's values. Filled states per atom, of the shells that this analysis covers, with their centre, and in brackets their mean energies around the 10% and the 90% mark: Ba 5p, 6.0 electrons at −14.46 eV (−14.81 to −14.09); Ag 4d, 9.9 electrons at −4.73 eV (−4.80 to −4.66); Ga 4s, 1.7 electrons at −5.34 eV (−5.53 to −4.54); Ga 4p, 3.5 electrons at −0.75 eV (−2.79 to −0.21). Energies are from the Fermi level, and states are counted down to −12 eV, or −17 for Ba 5p, Ga 4s and Ga 4p. A shell may have gaps between its marks, and a little weight in a distant band can pull either one far out.", "A run for this analysis departs from the ground state's: a moment differs by 0.50 μB. So one of the two isn't converged, or they are in different states. For that reason its figures, which follow, don't count as the crystal's values. States at the Fermi level, per eV and per atom of each element: Ba 5d 0.548, Ag 4d 0.018, Ga 4s 0.014 and Ga 4p 0.910. So the states there are 59% Ba 5d, 25% Ga 4p and 15% in other orbitals. The d shell of Ba is wide enough to take in part of its neighbours' states, so its share can be too high. All the states, of both spins, per eV and atom: 0.672 at the Fermi level. Below it they average 0.801 over 0.3 eV and 0.976 over 1.5 eV, and above it 0.732 and 1.195. Within 1.5 eV of the Fermi level, and averaged over about 0.1 eV, that density is highest (1.65) at +1.10 eV. It is lowest (0.52) at +0.05 eV.", "The remaining notes are on the crystal's structure and ground state.", "The magnetic order is undecided, since a rougher run with opposed spins, which are slight within the atomic spheres, ended near or below parallel spins and wasn't followed up.", "A distortion to a lower symmetry shifts atoms by up to 0.02 Å, which is averaged out in the structure that is given."]}, "run_times": {"this_property": ["Our DFT code, r²SCAN single point with density of states, 4 runs (22 atoms, 384-point k-mesh for the density of states, spin-polarised): from 27 min (90 k-points) to 74 min (210 k-points) on 32 vCPUs, summing to 3.0 h.", "Of these, the runs added for the analysis of the shells (methods run: r²SCAN) used 42 vCPU-hours.", "Of these, the runs added for the analysis of the Fermi level (methods run: r²SCAN) used 54 vCPU-hours.", "A calculation may also rest on runs that weren't added for it."]}}